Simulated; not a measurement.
{"formula": "C16H12CdCl2N4O2", "space_group": "C2/c", "property": "electric field gradients and quadrupole couplings", "method": {"name": "r²SCAN+rVV10", "program": "dft", "known_error": "In our tests on 74 crystals, 83 quadrupole couplings of various elements lay typically 10% from the measured ones, and within 25% four times in five, though small ones can be far off."}, "notes": ["The gradients are for atoms at rest. Vzz is the tensor's principal value of largest size. A coupling is the size of eQVzz/h, for the isotope's tabulated quadrupole moment Q (Stone, IAEA, INDC(NDS)-0833, 2021). A site's number counts its element's sites in the structure's order.", "Our tests had no ²H, and no ¹⁴N in a molecule. Where water or a CH₃, NH₃ or NH₄ group turns, a measured coupling is an average, and can be far smaller.", "The remaining notes are on the crystal's structure and ground state.", "The gap in r²SCAN+rVV10 is typically 20 to 30% too narrow, by our tests."], "caution": "Some of these results are doubtful; see the notes after them.", "values": {"sites": {"Cd": {"Vzz_1e21_V_per_m2": 1.32, "asymmetry": 0.54}, "C1": {"Vzz_1e21_V_per_m2": 2.94, "asymmetry": 0.27}, "C2": {"Vzz_1e21_V_per_m2": 3.69, "asymmetry": 0.07}, "C3": {"Vzz_1e21_V_per_m2": -2.76, "asymmetry": 0.66}, "C4": {"Vzz_1e21_V_per_m2": -3.14, "asymmetry": 0.86}, "C5": {"Vzz_1e21_V_per_m2": 3.07, "asymmetry": 0.1}, "C6": {"Vzz_1e21_V_per_m2": 1.77, "asymmetry": 0.61}, "C7": {"Vzz_1e21_V_per_m2": 3.18, "asymmetry": 0.24}, "C8": {"Vzz_1e21_V_per_m2": 3.25, "asymmetry": 0.87}, "O": {"Vzz_1e21_V_per_m2": -13.5, "asymmetry": 0.48, "isotope": "17O", "quadrupole_coupling_size_MHz": 8.34, "highest_NQR_line_MHz": 2.4}, "N1": {"Vzz_1e21_V_per_m2": -6.11, "asymmetry": 0.28, "isotope": "14N", "quadrupole_coupling_size_MHz": 3.02, "highest_NQR_line_MHz": 2.48}, "N2": {"Vzz_1e21_V_per_m2": -3.98, "asymmetry": 0.73, "isotope": "14N", "quadrupole_coupling_size_MHz": 1.97, "highest_NQR_line_MHz": 1.83}, "H1": {"Vzz_1e21_V_per_m2": 2.84, "asymmetry": 0.07, "isotope": "2H", "quadrupole_coupling_size_MHz": 0.196, "highest_NQR_line_MHz": 0.151}, "H2": {"Vzz_1e21_V_per_m2": 2.82, "asymmetry": 0.06, "isotope": "2H", "quadrupole_coupling_size_MHz": 0.195, "highest_NQR_line_MHz": 0.149}, "H3": {"Vzz_1e21_V_per_m2": 2.72, "asymmetry": 0.1, "isotope": "2H", "quadrupole_coupling_size_MHz": 0.188, "highest_NQR_line_MHz": 0.146}, "H4": {"Vzz_1e21_V_per_m2": 2.91, "asymmetry": 0.06, "isotope": "2H", "quadrupole_coupling_size_MHz": 0.201, "highest_NQR_line_MHz": 0.154}, "H5": {"Vzz_1e21_V_per_m2": 2.3, "asymmetry": 0.22, "isotope": "2H", "quadrupole_coupling_size_MHz": 0.159, "highest_NQR_line_MHz": 0.128}, "H6": {"Vzz_1e21_V_per_m2": 2.87, "asymmetry": 0.03, "isotope": "2H", "quadrupole_coupling_size_MHz": 0.198, "highest_NQR_line_MHz": 0.15}, "Cl": {"Vzz_1e21_V_per_m2": -7.3, "asymmetry": 0.21, "Vzz_axis": "at 89° to its shortest bond (to Cd)", "isotope": "35Cl", "quadrupole_coupling_size_MHz": 14.4, "highest_NQR_line_MHz": 7.27}}}, "structure": {"cell": {"a": 28.455, "b": 3.719, "c": 17.629, "beta": 122.49}, "sites": [["Cd", "4e", 0, 0.092, 0.25], ["C", "8f", 0.0786, 0.0026, 0.139], ["C", "8f", 0.0959, 0.1109, 0.5833], ["C", "8f", 0.1137, 0.0401, 0.7322], ["C", "8f", 0.1306, 0.0381, 0.3738], ["C", "8f", 0.1483, 0.2699, 0.6185], ["C", "8f", 0.1672, 0.191, 0.7677], ["C", "8f", 0.1838, 0.3077, 0.7101], ["C", "8f", 0.2044, 0.2233, 0.8641], ["O", "8f", 0.2483, 0.1442, 0.0968], ["N", "8f", 0.0956, 0.0672, 0.2877], ["N", "8f", 0.1829, 0.0927, 0.9127], ["H", "8f", 0.0384, 0.1286, 0.1121], ["H", "8f", 0.0685, 0.0762, 0.5113], ["H", "8f", 0.1178, 0.1205, 0.4191], ["H", "8f", 0.1612, 0.3649, 0.5743], ["H", "8f", 0.2079, 0.1085, 0.9826], ["H", "8f", 0.2246, 0.4287, 0.7392], ["Cl", "8f", 0.0314, 0.4151, 0.8721]], "relaxed_in": "r²SCAN+rVV10", "starting_structure": "a measured one from the Crystallography Open Database"}, "ground_state": {"method": "r²SCAN+rVV10", "program": "dft", "energy_above_hull_meV_per_atom": 180, "magnetic_order": "none"}, "notes_on_the_results": {"notes": ["By Löwdin's projections, Cl's p orbital along the axis of Vzz holds 1.96 electrons, and the two across it 1.87 each on average. These counts move charge from anions to cations, so they compare only between sites with like neighbours, and to about 0.03 electron. In our tests an imbalance of under 0.2 electron followed the gradient poorly.", "Where the asymmetry is near 1, Vzz's sign and axis say little."]}, "run_times": {"this_property": ["r²SCAN+rVV10 single point with electric field gradients (74 atoms, 60 k-points): 34 s on 16 vCPUs (AMD EPYC).", "r²SCAN+rVV10 single point (74 atoms, 60 k-points): 42 s on 16 vCPUs (AMD EPYC).", "Together these used 20 vCPU-minutes."]}}